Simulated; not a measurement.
{"material": "rutile TiO₂ with 1 Al for Ti and 1 V for Ti in 16 formula units, in the lowest arrangement found, stress-free", "wanted": "its permittivity, soft modes and gap, as a capacitor's dielectric", "series": ["rutile TiO₂ with 1 Al for Ti in 16 formula units, made neutral, in the lowest arrangement found, stress-free: what makes it neutral changes", "rutile TiO₂ with 1 Al for Ti and 1 M for Ti in 16 formula units, in the lowest arrangement found, stress-free: M changes", "rutile TiO₂ with n times 1 Al for Ti and 1 V for Ti, in the lowest arrangement found, stress-free: the share changes", "rutile TiO₂ with 1 M for Ti and 1 V for Ti in 16 formula units, in the lowest arrangement found, stress-free: M changes"], "method": "Plane-wave PAW DFT in VASP 6.6.1 (a patched build, r10), at 0 K and without spin, in a neutral periodic cell, Ti₁₄AlVO₃₂. It has a cutoff of 600 eV, mostly the GW potentials, a correction for Pulay stress, and 8 k-points, moved a quarter of a step off Γ. The learned potential PET-MAD relaxed all 6 distinct arrangements of the added and missing atoms. It then searched for distortions from 190 shaken starts, and PBEsol relaxed its lowest 6 minima and went on from the lowest. The arrangements had two searches, of which the second and longer favoured symmetric ones, and replaced the first only if PBEsol put it 3 meV per formula unit lower. Each functional relaxed the atoms and the lattice itself, and went on downhill wherever a vibration at Γ was unstable, alone or with a strain, whose stiffness was taken from the learned potential. So only distortions with this cell's period were tried. Force constants are by central differences: along all 141 directions in PBEsol, and along the soft and polar ones (15 in r²SCAN+rVV10 and 17 in the LDA) in the others, with PBEsol's between the rest. Optical permittivities and Born charges are by perturbation theory, which VASP doesn't have for meta-GGAs. So each permittivity that is labelled r²SCAN+rVV10 has that functional's structure and forces, but PBEsol's optical part and Born charges on that structure. For fields of 1 MV/cm, the atoms are relaxed at fixed strain under the field's forces on their zero-field Born charges, with the symmetry that the field leaves. Gaps are on a finer mesh through Γ. A hybrid's is for the r²SCAN+rVV10 structure, as PBEsol's gap there plus the hybrid's change from it on a coarse mesh. The dielectric-dependent hybrid is PBE0 with its share of exact exchange set to 1 over PBEsol's mean optical permittivity there.", "definitions": "Permittivities are relative and at fixed strain, for one domain with classical ions at 0 K, and have no part from moving walls, hopping defects or carriers. a, b and c are the conventional axes of the ideal rutile structure, as this cell deforms them. Where it shears them, values along a, b and c are along the three perpendicular directions that lie nearest to them. A mean is a third of the trace. A numerical range is for every force constant being 0.1 eV/Å² stiffer or softer, and a permittivity is given as over a value where a direction that carries a dipole is too flat to resolve. The permittivity between two fields is the change in electric displacement over the change in field, each applied to the relaxed cell. An axis's soft mode is the lowest transverse vibration that gives at least a tenth of the ions' permittivity along it, or else the one that gives most. Where several give about a tenth, a slight change in the forces can change which that is. A negative frequency is an imaginary one. A polar distortion is one that allows a polarisation which the ions on their ideal sites wouldn't, and may be only a dopant's off-centring. Shifts are from the nearest ideal sites, less the anions' mean shift. Their polarisation has no part from the electrons, and includes that of the atoms that move around a dopant or vacancy, which isn't ferroelectricity. Space groups hold within 0.012 Å, and coordinations are Hoppe's effective ones. A cell's framework is the bonds of the cations on Ti's sites, up to 1.3 times each one's mean length. The cell counts as its phase while it keeps most of the ideal framework's bonds, gains few others, and keeps roughly its shape, so it may be tilted, distorted, or rebuilt around a dopant.", "known_errors": ["Against measurements, where the first method is judged by marks that were set beforehand. In these checks alone, a cell with any polar distortion counts as having a 1/ε of 0, since none of the measured crystals is ferroelectric.", "1/ε of rutile, anatase, SnO₂ and GeO₂ at room temperature, in r²SCAN+rVV10, PBEsol and the LDA: 7 values are off by a mean 27%, 31% and 21%, or with signs −23%, −31% and −19% (mark 20%). That misses.", "1/ε of rutile, titanates and BaZrO₃ under 50 K, in r²SCAN+rVV10, PBEsol and the LDA: 6 values are off by a mean 32%, 49% and 31%, or with signs −27%, −49% and −2.7% (mark 20%). That misses.", "1/ε between undoped oxides or their axes, in r²SCAN+rVV10, PBEsol and the LDA: 20 changes are off by 23%, 24% and 26% of their mean size (mark 50%); the sign is right in 20, 20 and 20 of 20 (mark 80%). That passes. Scored again afterwards, with each polar cell's own permittivity: 20 changes are off by 24%, 26% and 26% of their mean size; the sign is right in 20, 19 and 20 of 20.", "1/ε with doping or alloying, in rutile, perovskites and MgO, where Al in rutile has only a sign, in r²SCAN+rVV10, PBEsol and the LDA: 7 changes are off by 132%, 122% and 136% of their mean size (mark 50%); the sign is right in 8, 5 and 7 of 10 (mark 80%). That misses. Scored again afterwards, with each polar cell's own permittivity: 7 changes are off by 62%, 72% and 63% of their mean size; the sign is right in 8, 6 and 7 of 10.", "SrTiO₃'s permittivity between ±1 MV/cm at room temperature, from a fit that is probably extrapolated, and which of two directions in rutile a field lowers more, in r²SCAN+rVV10, PBEsol and the LDA: 1 value is off by 39%, 54% and 17%, or with signs 39%, 54% and 17% (mark 30%); the sign is right in 1, 1 and 1 of 1 (mark 100%). That misses.", "Undoped oxides' soft modes at room temperature, in r²SCAN+rVV10, PBEsol and the LDA: 11 values are off by a mean 17%, 27% and 15%, or with signs −14%, −27% and −9% (mark 15%). That misses.", "Undoped oxides' lattice constants at room temperature, in r²SCAN+rVV10, PBEsol and the LDA: 12 values are off by a mean 0.2%, 0.3% and 1.2%, or with signs −0.2%, −0.3% and −1.2% (mark 0.5%). That passes.", "Undoped oxides' optical permittivity, which for the first method is PBEsol's on its structure, in r²SCAN+rVV10, PBEsol and the LDA: 7 values are off by a mean 15%, 16% and 15%, or with signs 15%, 16% and 15% (mark 10%). That misses.", "Undoped oxides' gaps, mostly optical ones, in HSE06, the dielectric-dependent hybrid, r²SCAN+rVV10, PBEsol and the LDA: 18 values are off by a mean 8%, 6%, 29%, 42% and 40%, or with signs −2.6%, 3.0%, −29%, −42% and −40% (mark 10%); 11 changes are off by 38%, 20%, 38%, 48% and 43% of their mean size (mark 50%); the sign is right in 10, 11, 10, 9 and 10 of 11 (mark 80%). That passes.", "Undoped rutile TiO₂ is much too soft here. Its permittivity in r²SCAN+rVV10 is about 270 along a and 440 along c, against a measured 90 and 167 at room temperature, and 115 and 251 at 4 K (Samara and Peercy). So it probably turns polar too readily with strain or dopants. In PBEsol even the stress-free crystal distorts, by its vibration at (½, ½, ¼), which the real one doesn't.", "A ferroelectric cell's permittivity is that of one frozen domain. So a dopant or strain that makes it more polar can lower it here, and yet raise it at room temperature, by bringing the Curie point nearer. No such permittivity has a check against measurements.", "A finer k-mesh moved a soft mode's force constant by up to 0.1 eV/Å² in rutile, anatase and SrTiO₃, which is about 3% of a permittivity of 100, and 30% of one of 1,000. Equivalent axes can differ by as much. Four cases were repeated whole on finer meshes, which moved their gaps by under 1%.", "In the first 63 repeats in Quantum ESPRESSO, with other potentials, PBEsol's 1/ε differed by a median 3%. Soft crystals differed more: KTaO₃'s permittivity was about 330 here and 2,500 there, and BaO's 109 and 75.", "A doped cell is one arrangement, and not an average over them. So the arrangement, and the cell's shape, can decide the sign of a change, and of a trend with the share.", "The learned potential slightly favours polar forms. Of the first 135 cells that were searched again from another seed, two ended lower, by 1 and 4 meV per formula unit. "], "doubts": ["Some of these results are doubtful; see the notes after them."], "static_permittivity_along_a_b_c": {"r²SCAN+rVV10": [140, 140, 184], "PBEsol": [182, 182, 293], "LDA": [138, 138, 178]}, "mean_static_permittivity": {"r²SCAN+rVV10": 155, "PBEsol": 219, "LDA": 151}, "principal_static_permittivities": {"r²SCAN+rVV10": [116, 160, 189], "PBEsol": [139, 219, 301], "LDA": [117, 142, 194]}, "optical_permittivity_along_a_b_c": {"PBEsol on the r²SCAN+rVV10 structure": [7.04, 7.04, 8.26], "PBEsol": [6.99, 6.99, 8.23], "LDA": [7.16, 7.16, 8.39]}, "along c (the most polarisable axis in PBEsol)": {"static_permittivity's_numerical_range": {"r²SCAN+rVV10": [174, 196], "PBEsol": [266, 328], "LDA": [169, 189]}, "permittivity_between_fields_of_±1_MV_per_cm": {"r²SCAN+rVV10": 168, "PBEsol": 220, "LDA": 161}, "polarisation_gained_in_each_field_uC_per_cm2": {"r²SCAN+rVV10": [14.49, 15.07], "PBEsol": [20.97, 17.8], "LDA": [14.25, 14.12]}, "energy_stored_in_each_field_J_per_cm3": {"r²SCAN+rVV10": [6.82, 6.97], "PBEsol": [8.74, 7.21], "LDA": [6.83, 6.41]}}, "soft_mode_along_a_b_c_per_cm": {"r²SCAN+rVV10": [85, 85, 84], "PBEsol": [71, 71, 69], "LDA": [91, 91, 71]}, "its_share_of_the_ions'_permittivity": {"r²SCAN+rVV10": [0.37, 0.37, 0.26], "PBEsol": [0.46, 0.46, 0.47], "LDA": [0.21, 0.21, 0.11]}, "the_cell's_lowest_and_highest_optical_vibration_per_cm": {"PBEsol": [52, 836]}, "gap_eV": {"r²SCAN+rVV10": 1.89, "PBEsol": 1.66, "LDA": 1.59, "HSE06": 3.03, "dielectric-dependent hybrid": 2.78}, "dielectric-dependent_hybrid's_share_of_exact_exchange": 0.134, "space_group": {"r²SCAN+rVV10": "Cm, with a polar distortion", "PBEsol": "Cm, with a polar distortion", "LDA": "Cm, with a polar distortion"}, "a_b_c_A": {"r²SCAN+rVV10": [4.575, 4.575, 2.939], "PBEsol": [4.585, 4.585, 2.929], "LDA": [4.542, 4.542, 2.908]}, "angles_deg": {"r²SCAN+rVV10": [90.0, 90.0, 90.4], "PBEsol": [90.0, 90.0, 90.5], "LDA": [90.0, 90.0, 90.4]}, "volume_per_formula_unit_A3": {"r²SCAN+rVV10": 30.76, "PBEsol": 30.79, "LDA": 29.99}, "mean_polar_shift_of_Ti_along_a_b_c_A": {"r²SCAN+rVV10": [0.008, 0.008, -0.024], "PBEsol": [0.008, 0.008, -0.033], "LDA": [0.006, 0.006, -0.023]}, "polarisation_of_the_ions'_shifts_by_formal_charges_uC_per_cm2": {"r²SCAN+rVV10": 8.6, "PBEsol": 10.0, "LDA": 8.0}, "what_explains_them_in_r²SCAN+rVV10": {"by_element": {"Ti": {"mean_bond_A": 1.945, "shortest_bond_A": 1.844, "coordination": 5.8, "largest_shift_A": 0.16, "mean_PBEsol_born_charge_along_a_b_c_e": [5.94, 5.94, 7.33]}, "V": {"mean_bond_A": 1.82, "shortest_bond_A": 1.731, "coordination": 4.8, "largest_shift_A": 0.19, "mean_PBEsol_born_charge_along_a_b_c_e": [7.11, 7.11, 6.0]}, "Al": {"mean_bond_A": 1.909, "shortest_bond_A": 1.887, "coordination": 6.0, "largest_shift_A": 0.06, "mean_PBEsol_born_charge_along_a_b_c_e": [3.84, 3.84, 3.9]}, "O": {"largest_shift_A": 0.11, "mean_PBEsol_born_charge_along_a_b_c_e": [-2.94, -2.94, -3.52]}}, "framework's_bonds": {"ideal": 96, "lost": 0, "new": 0}, "valence_edge": {"over_the_mean_potential_at_the_oxygen_cores_eV": 122.83, "elements'_shares": {"O": 0.98}}, "conduction_edge": {"over_the_mean_potential_at_the_oxygen_cores_eV": 124.72, "elements'_shares": {"V": 0.67, "Ti": 0.18, "O": 0.15}}}, "changes": {"from": "rutile TiO₂, stress-free", "1000 over the mean static permittivity": {"r²SCAN+rVV10": 3.4, "PBEsol": 2.5, "LDA": 2.5, "methods_agree_on_the_sign": "yes"}, "the permittivity between fields of ±1 MV/cm along the most polarisable axis": {"r²SCAN+rVV10": -136.0, "PBEsol": -195.0, "LDA": -111.0, "methods_agree_on_the_sign": "yes"}, "the gap, in eV": {"r²SCAN+rVV10": -0.32, "PBEsol": -0.21, "LDA": -0.25, "HSE06": -0.37, "dielectric-dependent hybrid": -0.22, "methods_agree_on_the_sign": "yes"}}, "r²SCAN+rVV10_structure": {"cell_A": [[4.556, 4.556, 5.877], [4.559, 4.559, -5.881], [-4.59, 4.593, -5.879]], "fractional_positions": {"Ti": "0.1367 0.3620 0.0252; 0.9994 0.9993 0.0004; 0.3871 0.1117 0.0249; 0.1286 0.8851 0.5000; 0.9935 0.5131 0.5000; 0.3764 0.6361 0.5000; 0.6290 0.3697 0.5000; 0.8710 0.1219 0.5000; 0.2493 0.7493 0.0003; 0.6115 0.8872 0.9748; 0.4990 0.4997 0.9996; 0.8622 0.6366 0.9751; 0.7490 0.2496 0.9997; 0.7487 0.7493 0.5000", "V": "0.2448 0.2706 0.5000", "Al": "0.4969 0.0052 0.5000", "O": "0.1002 0.0993 0.5000; 0.2310 0.2682 0.6920; 0.4693 0.0296 0.6904; 0.0389 0.4603 0.3080; 0.0966 0.5980 0.9974; 0.2789 0.2201 0.3096; 0.1523 0.1515 0.9984; 0.3471 0.3467 0.9979; 0.5991 0.0954 0.0026; 0.0273 0.9715 0.8043; 0.2786 0.7226 0.8041; 0.1546 0.6496 0.5000; 0.3513 0.8509 0.5000; 0.5271 0.4719 0.8032; 0.2239 0.7751 0.1968; 0.3983 0.3957 0.5000; 0.5974 0.5960 0.5000; 0.7760 0.2211 0.8036; 0.4724 0.5247 0.1964; 0.6496 0.1499 0.5000; 0.8489 0.3461 0.5000; 0.7229 0.2758 0.1957; 0.9744 0.0267 0.1959; 0.7156 0.7842 0.6908; 0.9715 0.5282 0.6930; 0.5248 0.9750 0.3092; 0.4036 0.8999 0.0029; 0.7785 0.7212 0.3070; 0.6539 0.6499 0.0016; 0.8492 0.8446 0.0021; 0.9007 0.4028 0.9971; 0.9032 0.9011 0.5000"}}, "notes_on_the_results": {"doubts": ["In r²SCAN+rVV10, PBEsol and the LDA the cell is polar, so its permittivity may be a frozen ferroelectric's, and far from that at room temperature."]}, "run_times": ["a search with the learned potential PET-MAD, 4 runs (48 atoms): 200 to 367 s each on 16 vCPUs (AMD EPYC).", "a search with the learned potential PET-MAD, 4 runs (48 atoms): 195 to 341 s each on 32 vCPUs (AMD EPYC, Intel Xeon).", "PBEsol relaxation in VASP, 30 runs (48 atoms): 68 to 1,315 s each on 32 vCPUs (AMD EPYC, Intel Xeon).", "PBEsol forces on displaced atoms in VASP, 32 runs (48 atoms): 1,040 to 3,419 s each on 32 vCPUs (AMD EPYC, Intel Xeon).", "r²SCAN+rVV10 relaxation in VASP, 6 runs (48 atoms): 479 to 1,885 s each on 32 vCPUs (AMD EPYC, Intel Xeon).", "PBEsol permittivity and Born charges by perturbation theory in VASP, 5 runs (48 atoms): 1,249 to 4,367 s each on 32 vCPUs (AMD EPYC, Intel Xeon).", "r²SCAN+rVV10 forces on displaced atoms in VASP, 18 runs (48 atoms): 886 to 4,676 s each on 32 vCPUs (AMD EPYC, Intel Xeon).", "r²SCAN+rVV10 relaxation under constant forces in VASP, 10 runs (48 atoms): 907 to 2,916 s each on 32 vCPUs (AMD EPYC, Intel Xeon).", "r²SCAN+rVV10 levels on a fine mesh in VASP (48 atoms): 1,812 s on 32 vCPUs (AMD EPYC).", "PBEsol relaxation under constant forces in VASP, 4 runs (48 atoms): 367 to 1,206 s each on 32 vCPUs (AMD EPYC, Intel Xeon).", "PBEsol levels on a fine mesh in VASP, 5 runs (48 atoms): 494 to 1,129 s each on 32 vCPUs (AMD EPYC, Intel Xeon).", "LDA relaxation in VASP, 6 runs (48 atoms): 145 to 928 s each on 32 vCPUs (AMD EPYC, Intel Xeon).", "LDA forces on displaced atoms in VASP, 13 runs (48 atoms): 163 to 2,249 s each on 32 vCPUs (AMD EPYC, Intel Xeon).", "LDA permittivity and Born charges by perturbation theory in VASP, 2 runs (48 atoms): 2,712 to 2,972 s each on 32 vCPUs (AMD EPYC, Intel Xeon).", "LDA relaxation under constant forces in VASP, 7 runs (48 atoms): 223 to 1,283 s each on 32 vCPUs (AMD EPYC, Intel Xeon).", "LDA levels on a fine mesh in VASP (48 atoms): 872 s on 32 vCPUs (Intel Xeon).", "HSE06 single point in VASP, 4 runs (48 atoms): 1,400 to 1,911 s each on 32 vCPUs (AMD EPYC, Intel Xeon).", "dielectric-dependent hybrid single point in VASP (48 atoms): 1,126 s on 32 vCPUs (AMD EPYC)."]}